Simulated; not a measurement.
{"material": "monolayer MoTe₂ on W(111)", "family": "contacts to monolayer semiconductors", "design": {"channel": "MoTe2", "contact": "W", "face": "(111)"}, "system": "monolayer MoTe₂ on W(111)", "channel": "MoTe₂", "contact": "W", "contact_structure": "bcc", "contact_face": "(111)", "method": "One unstrained sheet on a slab of the contact, relaxed in r²SCAN+rVV10 by our DFT code, with 0.1 eV of Gaussian smearing, from a structure that the learned potential PET-MAD had chosen and relaxed. The free sheet's HSE06 band edges, with spin–orbit shifts from r²SCAN in VASP, are placed by the electrostatic potential at the sheet's innermost atoms. The values are the cells' weighted mean.", "check_against_measurements": {"summary": "Against published spectra of 18 monolayers on clean conductors (such as those of Bruix et al.), hole barriers were 0.20 eV off (root mean square, and 0.64 at worst), and the change from one channel to another 0.13 eV off, while three monolayer transistors' electron barriers (Xing et al. and Liu et al.) were 0.16 to 0.63 eV under the calculated ones. The change from one contact to another is much less sure: in those spectra it was 0.23 eV off, no better than predicting no change (0.20), and in devices, mostly of thicker flakes that were calculated as one sheet, it was 0.34 eV off against 0.42, a gain that rests on one laboratory's series, with only 5 of 14 large calculated changes measured at half their size or more. One more measured contact gave no result, as its relaxation didn't settle. A later comparison, with one spectrum each of MoSSe, WSSe, PtTe₂, phosphorene, arsenene and PbI₂ (such as that of Sakano et al.), was worse: their hole barriers were 0.38 eV off (0.73 for phosphorene), and a change of channel 0.41 eV, against 0.73 for predicting none. Beyond those, only the dichalcogenides of Mo and W, PtSe₂, InSe and GaSe were compared. The other properties, the metallic compounds and most of the other contacts weren't.", "properties": {"electron barrier": {"bar": "missed, with an error of 0.23 eV in a change of contact in spectra, against 0.20 for predicting no change, though it met the bar in devices and, over all the spectra, for a change of channel", "least_change_taken_as_resolved": "0.45 eV"}, "hole barrier": {"bar": "missed, with an error of 0.23 eV in a change of contact in spectra, against 0.20 for predicting no change, though it met the bar in devices and, over all the spectra, for a change of channel", "least_change_taken_as_resolved": "0.45 eV"}}, "failed": {"a barrier's change between two contacts, against spectra": "an error in a change of 0.23 eV, against a bar of 0.40 and 0.20 for predicting no change, though it beat that against devices"}}, "limits": "This is an ideal, clean and static contact to an undoped sheet, unlike a metal that is evaporated straight onto one. The free sheet's edges are moved rigidly, which leaves out the contact's screening of the gap and the mixing of their states. Barriers read from transistors can be far lower. Only pure Fe, Co and Ni have spin, and no charge density wave is looked for, though a contact's free top layer can relax into one. The sheet can shift one thin slab's work function by up to about 0.3 eV.", "caution": "Some of these results are doubtful; see the notes after them.", "definitions": "The electron barrier is the sheet's conduction edge less the Fermi level, and the hole barrier the Fermi level less its valence edge. The spacing is between the two facing planes of atoms. The work of separation parts the two without letting either relax.", "free_sheet": {"structure": "2H", "lattice_A": [3.539, 3.539], "ionisation_energy_eV": 5.079, "electron_affinity_eV": 3.703}, "values": {"electron_barrier_eV": 0.605, "hole_barrier_eV": 0.771, "work_function_of_slab_underside_eV": 4.2, "vacuum_level_change_on_adding_sheet_eV": 0.036, "rigid_work_of_separation_J_per_m2": 1.67, "spacing_between_outer_planes_A": 2.161}, "cells": [{"contact_thickness": "9 planes", "contact_strains": [-0.004, -0.004], "area_A2": 206.06, "weight": 0.5, "values": {"electron_barrier_eV": 0.637, "hole_barrier_eV": 0.739, "work_function_of_slab_underside_eV": 4.169, "vacuum_level_change_on_adding_sheet_eV": 0.091, "rigid_work_of_separation_J_per_m2": 1.751, "spacing_between_outer_planes_A": 2.116}, "largest_force_eV_per_A": 0.026, "structure_from_learned_potential": {"cell_A": [[-1.769, -15.323, 0.0], [12.386, -9.194, 0.0], [0.0, 0.0, 27.059]], "symbols": ["Mo", "Te", "Te", "Mo", "Te", "Te", "Mo", "Te", "Te", "Mo", "Te", "Te", "Mo", "Te", "Te", "Mo", "Te", "Te", "Mo", "Te", "Te", "Mo", "Te", "Te", "Mo", "Te", "Te", "Mo", "Te", "Te", "Mo", "Te", "Te", "Mo", "Te", "Te", "Mo", "Te", "Te", "Mo", "Te", "Te", "Mo", "Te", "Te", "Mo", "Te", "Te", "Mo", "Te", "Te", "Mo", "Te", "Te", "Mo", "Te", "Te", "W", "W", "W", "W", "W", "W", "W", "W", "W", "W", "W", "W", "W", "W", "W", "W", "W", "W", "W", "W", "W", "W", "W", "W", "W", "W", "W", "W", "W", "W", "W", "W", "W", "W", "W", "W", "W", "W", "W", "W", "W", "W", "W", "W", "W", "W", "W", "W", "W", "W", "W", "W", "W", "W", "W", "W", "W", "W", "W", "W", "W", "W", "W", "W", "W", "W", "W", "W", "W", "W", "W", "W", "W", "W", "W", "W", "W", "W", "W", "W", "W", "W", "W", "W", "W", "W", "W", "W", "W", "W", "W", "W", "W", "W", "W", "W", "W", "W", "W", "W", "W", "W", "W", "W", "W", "W", "W", "W"], "positions_A": [[13.722, -42.359, 18.169], [13.805, -40.383, 20.054], [13.918, -40.306, 16.478], [12.148, -39.318, 18.199], [12.001, -37.168, 19.851], [12.124, -37.268, 16.471], [10.146, -36.214, 17.995], [10.361, -34.201, 19.76], [10.301, -34.256, 15.954], [19.194, -45.716, 17.962], [19.296, -43.518, 19.708], [19.151, -43.429, 16.399], [17.374, -42.34, 18.194], [17.461, -40.386, 20.059], [17.336, -40.318, 16.47], [15.637, -39.331, 18.315], [15.628, -37.218, 20.052], [15.636, -37.354, 16.48], [13.943, -36.166, 18.169], [13.833, -34.094, 19.838], [13.891, -34.381, 16.072], [12.098, -33.386, 17.87], [12.092, -31.157, 19.46], [12.093, -31.15, 16.034], [10.152, -30.044, 17.876], [10.325, -28.138, 19.77], [10.302, -28.056, 15.955], [21.088, -42.317, 17.955], [21.065, -40.393, 19.843], [20.788, -40.294, 16.075], [19.207, -39.468, 18.171], [19.313, -37.269, 19.84], [19.175, -37.324, 16.485], [17.371, -36.302, 18.197], [17.426, -34.061, 19.719], [17.426, -34.229, 16.394], [15.496, -33.115, 17.954], [15.595, -31.142, 19.76], [15.672, -31.158, 15.953], [14.022, -30.033, 17.871], [13.767, -28.184, 19.841], [13.988, -27.983, 16.072], [12.078, -27.248, 17.957], [11.94, -25.089, 19.706], [12.084, -25.008, 16.411], [10.08, -23.896, 17.963], [10.3, -21.99, 19.847], [10.371, -22.003, 15.888], [21.082, -36.132, 18.0], [20.93, -34.187, 19.853], [20.886, -34.244, 15.901], [19.375, -33.053, 17.97], [19.208, -31.161, 19.846], [19.18, -31.105, 15.9], [17.443, -30.325, 17.992], [17.344, -28.23, 19.835], [17.365, -28.072, 16.481], [-0.009, 0.08, 14.04], [-0.838, -7.703, 13.946], [1.71, -4.105, 13.947], [0.876, -11.764, 13.968], [3.554, -8.108, 13.947], [6.213, -4.587, 13.97], [2.64, -15.814, 13.885], [5.331, -12.253, 13.885], [8.033, -8.711, 14.033], [7.073, -16.366, 13.881], [9.715, -12.753, 13.971], [8.785, -20.473, 14.035], [8.554, -22.984, 13.132], [9.453, -15.312, 13.185], [-0.295, -2.533, 13.17], [-1.199, -10.226, 13.168], [1.474, -6.64, 13.149], [4.128, -3.084, 13.187], [0.589, -14.295, 13.137], [3.227, -10.718, 13.187], [5.916, -7.16, 13.17], [5.014, -14.813, 13.129], [7.674, -11.24, 13.138], [6.777, -18.905, 13.135], [8.257, -6.129, 12.295], [7.372, -13.791, 12.295], [10.027, -10.216, 12.295], [9.142, -17.877, 12.295], [-0.59, -5.108, 12.295], [2.064, -1.532, 12.295], [-1.474, -12.77, 12.295], [1.18, -9.194, 12.295], [3.834, -5.619, 12.295], [2.949, -13.28, 12.295], [5.603, -9.705, 12.295], [4.718, -17.366, 12.295], [6.193, -4.597, 11.356], [5.308, -12.259, 11.356], [7.962, -8.683, 11.356], [7.078, -16.345, 11.356], [9.732, -12.77, 11.356], [0.0, 0.0, 11.356], [8.847, -20.431, 11.356], [-0.885, -7.662, 11.356], [1.769, -4.086, 11.356], [0.885, -11.748, 11.356], [3.539, -8.172, 11.356], [2.654, -15.834, 11.356], [2.359, -18.388, 10.433], [3.244, -10.726, 10.433], [5.898, -7.151, 10.433], [5.013, -14.813, 10.433], [7.667, -11.237, 10.433], [10.322, -7.662, 10.433], [6.783, -18.899, 10.433], [9.437, -15.323, 10.433], [-0.295, -2.554, 10.433], [-1.18, -10.216, 10.433], [1.474, -6.64, 10.433], [0.59, -14.302, 10.433], [2.064, -1.532, 9.509], [1.18, -9.194, 9.509], [3.834, -5.619, 9.509], [2.949, -13.28, 9.509], [5.603, -9.705, 9.509], [8.257, -6.129, 9.509], [4.718, -17.366, 9.509], [7.372, -13.791, 9.509], [10.027, -10.216, 9.509], [9.142, -17.877, 9.509], [-0.59, -5.108, 9.509], [-1.474, -12.77, 9.509], [0.0, 0.0, 8.54], [-0.885, -7.662, 8.54], [1.769, -4.086, 8.54], [0.885, -11.748, 8.54], [3.539, -8.172, 8.54], [6.193, -4.597, 8.54], [2.654, -15.834, 8.54], [5.308, -12.259, 8.54], [7.962, -8.683, 8.54], [7.078, -16.345, 8.54], [9.732, -12.77, 8.54], [8.847, -20.431, 8.54], [8.552, -22.985, 7.734], [9.437, -15.323, 7.734], [12.091, -11.748, 7.734], [-1.18, -10.216, 7.734], [1.474, -6.64, 7.734], [2.359, -18.388, 7.734], [0.59, -14.302, 7.734], [3.244, -10.726, 7.734], [5.898, -7.151, 7.734], [5.013, -14.813, 7.734], [7.667, -11.237, 7.734], [6.783, -18.899, 7.734], [6.488, -21.453, 7.0], [7.372, -13.791, 7.0], [10.027, -10.216, 7.0], [9.142, -17.877, 7.0], [-0.59, -5.108, 7.0], [2.064, -1.532, 7.0], [-1.474, -12.77, 7.0], [1.18, -9.194, 7.0], [3.834, -5.619, 7.0], [2.949, -13.28, 7.0], [5.603, -9.705, 7.0], [4.718, -17.366, 7.0]]}, "structure_after_dft": {"cell_A": [[-1.769, -15.323, 0.0], [12.386, -9.194, 0.0], [0.0, 0.0, 27.059]], "symbols": ["Mo", "Te", "Te", "Mo", "Te", "Te", "Mo", "Te", "Te", "Mo", "Te", "Te", "Mo", "Te", "Te", "Mo", "Te", "Te", "Mo", "Te", "Te", "Mo", "Te", "Te", "Mo", "Te", "Te", "Mo", "Te", "Te", "Mo", "Te", "Te", "Mo", "Te", "Te", "Mo", "Te", "Te", "Mo", "Te", "Te", "Mo", "Te", "Te", "Mo", "Te", "Te", "Mo", "Te", "Te", "Mo", "Te", "Te", "Mo", "Te", "Te", "W", "W", "W", "W", "W", "W", "W", "W", "W", "W", "W", "W", "W", "W", "W", "W", "W", "W", "W", "W", "W", "W", "W", "W", "W", "W", "W", "W", "W", "W", "W", "W", "W", "W", "W", "W", "W", "W", "W", "W", "W", "W", "W", "W", "W", "W", "W", "W", "W", "W", "W", "W", "W", "W", "W", "W", "W", "W", "W", "W", "W", "W", "W", "W", "W", "W", "W", "W", "W", "W", "W", "W", "W", "W", "W", "W", "W", "W", "W", "W", "W", "W", "W", "W", "W", "W", "W", "W", "W", "W", "W", "W", "W", "W", "W", "W", "W", "W", "W", "W", "W", "W", "W", "W", "W", "W", "W", "W"], "positions_A": [[13.811, -42.432, 18.159], [13.772, -40.403, 20.022], [13.982, -40.335, 16.523], [12.05, -39.358, 18.13], [11.964, -37.227, 19.83], [12.192, -37.336, 16.37], [10.255, -36.222, 17.877], [10.315, -34.221, 19.673], [10.322, -34.192, 15.932], [19.238, -45.383, 17.715], [19.28, -43.53, 19.713], [19.038, -43.075, 15.957], [17.456, -42.405, 18.131], [17.505, -40.399, 20.027], [17.344, -40.249, 16.52], [15.64, -39.322, 18.354], [15.635, -37.17, 20.03], [15.59, -37.382, 16.523], [13.861, -36.192, 18.164], [13.857, -34.07, 19.768], [13.815, -34.348, 16.143], [12.07, -33.198, 17.892], [12.098, -31.149, 19.651], [12.098, -31.148, 15.992], [10.333, -30.105, 17.89], [10.336, -28.071, 19.672], [10.353, -28.087, 15.934], [20.933, -42.403, 17.896], [21.075, -40.406, 19.77], [20.854, -40.225, 16.131], [19.239, -39.351, 18.162], [19.293, -37.19, 19.831], [19.085, -37.325, 16.377], [17.397, -36.203, 18.136], [17.46, -34.065, 19.724], [17.182, -34.51, 15.956], [15.667, -33.198, 17.899], [15.649, -31.159, 19.673], [15.618, -31.173, 15.931], [13.887, -30.146, 17.89], [13.749, -28.166, 19.768], [14.012, -28.066, 16.131], [12.095, -27.036, 17.895], [11.943, -25.052, 19.72], [12.473, -25.068, 15.941], [10.363, -24.095, 17.72], [10.268, -22.046, 19.497], [10.432, -21.99, 15.817], [21.021, -36.206, 17.882], [20.899, -34.113, 19.502], [20.866, -34.285, 15.824], [19.077, -33.171, 17.721], [19.284, -31.157, 19.501], [19.149, -31.05, 15.814], [17.413, -30.215, 17.877], [17.426, -28.228, 19.828], [17.411, -27.981, 16.368], [-0.043, 0.086, 14.102], [-0.87, -7.69, 13.954], [1.738, -4.087, 13.955], [0.872, -11.737, 13.994], [3.556, -8.145, 13.955], [6.191, -4.612, 13.993], [2.606, -15.831, 13.949], [5.334, -12.218, 13.946], [8.058, -8.688, 14.102], [7.099, -16.387, 13.947], [9.746, -12.767, 13.991], [8.796, -20.51, 14.104], [8.552, -22.984, 13.192], [9.435, -15.31, 13.237], [-0.292, -2.515, 13.213], [-1.215, -10.233, 13.212], [1.474, -6.641, 13.213], [4.142, -3.07, 13.238], [0.588, -14.29, 13.215], [3.232, -10.734, 13.237], [5.93, -7.173, 13.213], [5.014, -14.812, 13.208], [7.679, -11.241, 13.215], [6.775, -18.907, 13.215], [8.257, -6.129, 12.331], [7.372, -13.791, 12.331], [10.027, -10.216, 12.331], [9.142, -17.877, 12.331], [-0.59, -5.108, 12.331], [2.064, -1.532, 12.331], [-1.474, -12.77, 12.331], [1.18, -9.194, 12.331], [3.834, -5.619, 12.331], [2.949, -13.28, 12.331], [5.603, -9.705, 12.331], [4.718, -17.366, 12.331], [6.193, -4.597, 11.392], [5.308, -12.259, 11.392], [7.962, -8.683, 11.392], [7.078, -16.345, 11.392], [9.732, -12.77, 11.392], [0.0, 0.0, 11.392], [8.847, -20.431, 11.392], [-0.885, -7.662, 11.392], [1.769, -4.086, 11.392], [0.885, -11.748, 11.392], [3.539, -8.172, 11.392], [2.654, -15.834, 11.392], [2.359, -18.388, 10.454], [3.244, -10.726, 10.454], [5.898, -7.151, 10.454], [5.013, -14.813, 10.454], [7.667, -11.237, 10.454], [10.322, -7.662, 10.454], [6.783, -18.899, 10.454], [9.437, -15.323, 10.454], [-0.295, -2.554, 10.454], [-1.18, -10.216, 10.454], [1.474, -6.64, 10.454], [0.59, -14.302, 10.454], [2.064, -1.532, 9.569], [1.18, -9.194, 9.569], [3.834, -5.619, 9.569], [2.949, -13.28, 9.569], [5.603, -9.705, 9.569], [8.257, -6.129, 9.569], [4.718, -17.366, 9.569], [7.372, -13.791, 9.569], [10.027, -10.216, 9.569], [9.142, -17.877, 9.569], [-0.59, -5.108, 9.569], [-1.474, -12.77, 9.569], [0.0, 0.0, 8.528], [-0.885, -7.662, 8.528], [1.769, -4.086, 8.528], [0.885, -11.748, 8.528], [3.539, -8.172, 8.528], [6.193, -4.597, 8.528], [2.654, -15.834, 8.528], [5.308, -12.259, 8.528], [7.962, -8.683, 8.528], [7.078, -16.345, 8.528], [9.732, -12.77, 8.528], [8.847, -20.431, 8.528], [8.552, -22.985, 7.802], [9.437, -15.323, 7.802], [12.091, -11.748, 7.802], [-1.18, -10.216, 7.802], [1.474, -6.64, 7.802], [2.359, -18.388, 7.802], [0.59, -14.302, 7.802], [3.244, -10.726, 7.802], [5.898, -7.151, 7.802], [5.013, -14.813, 7.802], [7.667, -11.237, 7.802], [6.783, -18.899, 7.802], [6.488, -21.453, 7.072], [7.372, -13.791, 7.072], [10.027, -10.216, 7.072], [9.142, -17.877, 7.072], [-0.59, -5.108, 7.072], [2.064, -1.532, 7.072], [-1.474, -12.77, 7.072], [1.18, -9.194, 7.072], [3.834, -5.619, 7.072], [2.949, -13.28, 7.072], [5.603, -9.705, 7.072], [4.718, -17.366, 7.072]]}}, {"contact_thickness": "10 planes", "contact_strains": [-0.004, -0.004], "area_A2": 206.06, "weight": 0.5, "values": {"electron_barrier_eV": 0.573, "hole_barrier_eV": 0.803, "work_function_of_slab_underside_eV": 4.231, "vacuum_level_change_on_adding_sheet_eV": -0.019, "rigid_work_of_separation_J_per_m2": 1.588, "spacing_between_outer_planes_A": 2.206}, "largest_force_eV_per_A": 0.034, "structure_from_learned_potential": {"cell_A": [[-1.769, -15.323, 0.0], [12.386, -9.194, 0.0], [0.0, 0.0, 27.966]], "symbols": ["Mo", "Te", "Te", "Mo", "Te", "Te", "Mo", "Te", "Te", "Mo", "Te", "Te", "Mo", "Te", "Te", "Mo", "Te", "Te", "Mo", "Te", "Te", "Mo", "Te", "Te", "Mo", "Te", "Te", "Mo", "Te", "Te", "Mo", "Te", "Te", "Mo", "Te", "Te", "Mo", "Te", "Te", "Mo", "Te", "Te", "Mo", "Te", "Te", "Mo", "Te", "Te", "Mo", "Te", "Te", "Mo", "Te", "Te", "Mo", "Te", "Te", "W", "W", "W", "W", "W", "W", "W", "W", "W", "W", "W", "W", "W", "W", "W", "W", "W", "W", "W", "W", "W", "W", "W", "W", "W", "W", "W", "W", "W", "W", "W", "W", "W", "W", "W", "W", "W", "W", "W", "W", "W", "W", "W", "W", "W", "W", "W", "W", "W", "W", "W", "W", "W", "W", "W", "W", "W", "W", "W", "W", "W", "W", "W", "W", "W", "W", "W", "W", "W", "W", "W", "W", "W", "W", "W", "W", "W", "W", "W", "W", "W", "W", "W", "W", "W", "W", "W", "W", "W", "W", "W", "W", "W", "W", "W", "W", "W", "W", "W", "W", "W", "W", "W", "W", "W", "W", "W", "W", "W", "W", "W", "W", "W", "W", "W", "W", "W", "W", "W", "W"], "positions_A": [[5.222, -19.79, 18.871], [5.058, -17.897, 20.749], [5.028, -17.839, 16.816], [3.289, -17.052, 18.9], [3.194, -14.963, 20.748], [3.218, -14.806, 17.379], [1.349, -13.776, 19.072], [1.425, -11.792, 20.952], [1.544, -11.72, 17.383], [10.314, -23.171, 18.86], [10.175, -21.012, 20.606], [10.322, -20.934, 17.306], [8.318, -19.822, 18.861], [8.537, -17.918, 20.747], [8.603, -17.924, 16.788], [6.814, -17.127, 18.866], [6.909, -14.927, 20.611], [6.767, -14.837, 17.308], [4.982, -13.745, 19.1], [5.075, -11.792, 20.966], [4.953, -11.724, 17.375], [3.258, -10.732, 19.219], [3.247, -8.624, 20.959], [3.253, -8.764, 17.377], [1.564, -7.578, 19.072], [1.452, -5.507, 20.742], [1.51, -5.786, 16.977], [12.153, -19.924, 19.097], [12.006, -17.774, 20.75], [12.13, -17.872, 17.37], [10.15, -16.817, 18.895], [10.365, -14.808, 20.666], [10.304, -14.853, 16.859], [8.708, -13.727, 18.862], [8.682, -11.802, 20.75], [8.407, -11.704, 16.987], [6.822, -10.878, 19.078], [6.931, -8.675, 20.741], [6.793, -8.734, 17.392], [4.984, -7.711, 19.099], [5.047, -5.472, 20.624], [5.043, -5.641, 17.292], [3.117, -4.528, 18.86], [3.213, -2.555, 20.666], [3.292, -2.568, 16.863], [1.637, -1.445, 18.778], [1.386, 0.41, 20.744], [1.606, 0.606, 16.98], [12.101, -13.986, 18.777], [12.096, -11.761, 20.372], [12.096, -11.752, 16.942], [10.158, -10.647, 18.785], [10.33, -8.737, 20.676], [10.306, -8.66, 16.861], [8.705, -7.539, 18.902], [8.552, -5.594, 20.753], [8.504, -5.654, 16.803], [-0.058, -0.018, 14.847], [-0.895, -7.678, 14.869], [1.782, -4.025, 14.849], [0.868, -11.729, 14.789], [3.563, -8.162, 14.787], [6.261, -4.623, 14.93], [2.671, -15.828, 14.867], [5.307, -12.282, 14.784], [7.949, -8.667, 14.872], [7.019, -16.386, 14.932], [9.777, -12.812, 14.847], [8.838, -20.355, 14.938], [8.552, -22.964, 14.072], [9.417, -15.334, 14.07], [-0.296, -2.554, 14.053], [-1.18, -10.209, 14.04], [1.458, -6.632, 14.089], [4.146, -3.075, 14.072], [0.589, -14.32, 14.088], [3.244, -10.727, 14.036], [5.906, -7.154, 14.04], [5.008, -14.819, 14.038], [7.683, -11.225, 14.086], [6.784, -18.898, 14.035], [8.257, -6.129, 13.201], [7.372, -13.791, 13.201], [10.027, -10.216, 13.201], [9.142, -17.877, 13.201], [-0.59, -5.108, 13.201], [2.064, -1.532, 13.201], [-1.474, -12.77, 13.201], [1.18, -9.194, 13.201], [3.834, -5.619, 13.201], [2.949, -13.28, 13.201], [5.603, -9.705, 13.201], [4.718, -17.366, 13.201], [6.193, -4.597, 12.276], [5.308, -12.259, 12.276], [7.962, -8.683, 12.276], [7.078, -16.345, 12.276], [9.732, -12.77, 12.276], [0.0, 0.0, 12.276], [8.847, -20.431, 12.276], [-0.885, -7.662, 12.276], [1.769, -4.086, 12.276], [0.885, -11.748, 12.276], [3.539, -8.172, 12.276], [2.654, -15.834, 12.276], [2.359, -18.388, 11.343], [3.244, -10.726, 11.343], [5.898, -7.151, 11.343], [5.013, -14.813, 11.343], [7.667, -11.237, 11.343], [10.322, -7.662, 11.343], [6.783, -18.899, 11.343], [9.437, -15.323, 11.343], [-0.295, -2.554, 11.343], [-1.18, -10.216, 11.343], [1.474, -6.64, 11.343], [0.59, -14.302, 11.343], [2.064, -1.532, 10.426], [1.18, -9.194, 10.426], [3.834, -5.619, 10.426], [2.949, -13.28, 10.426], [5.603, -9.705, 10.426], [8.257, -6.129, 10.426], [4.718, -17.366, 10.426], [7.372, -13.791, 10.426], [10.027, -10.216, 10.426], [9.142, -17.877, 10.426], [-0.59, -5.108, 10.426], [-1.474, -12.77, 10.426], [0.0, 0.0, 9.501], [-0.885, -7.662, 9.501], [1.769, -4.086, 9.501], [0.885, -11.748, 9.501], [3.539, -8.172, 9.501], [6.193, -4.597, 9.501], [2.654, -15.834, 9.501], [5.308, -12.259, 9.501], [7.962, -8.683, 9.501], [7.078, -16.345, 9.501], [9.732, -12.77, 9.501], [8.847, -20.431, 9.501], [8.552, -22.985, 8.52], [9.437, -15.323, 8.52], [12.091, -11.748, 8.52], [-1.18, -10.216, 8.52], [1.474, -6.64, 8.52], [2.359, -18.388, 8.52], [0.59, -14.302, 8.52], [3.244, -10.726, 8.52], [5.898, -7.151, 8.52], [5.013, -14.813, 8.52], [7.667, -11.237, 8.52], [6.783, -18.899, 8.52], [6.488, -21.453, 7.727], [7.372, -13.791, 7.727], [10.027, -10.216, 7.727], [9.142, -17.877, 7.727], [-0.59, -5.108, 7.727], [2.064, -1.532, 7.727], [-1.474, -12.77, 7.727], [1.18, -9.194, 7.727], [3.834, -5.619, 7.727], [2.949, -13.28, 7.727], [5.603, -9.705, 7.727], [4.718, -17.366, 7.727], [4.424, -19.92, 7.0], [5.308, -12.259, 7.0], [7.962, -8.683, 7.0], [7.078, -16.345, 7.0], [9.732, -12.77, 7.0], [10.616, -24.517, 7.0], [8.847, -20.431, 7.0], [11.501, -16.856, 7.0], [1.769, -4.086, 7.0], [0.885, -11.748, 7.0], [3.539, -8.172, 7.0], [2.654, -15.834, 7.0]]}, "structure_after_dft": {"cell_A": [[-1.769, -15.323, 0.0], [12.386, -9.194, 0.0], [0.0, 0.0, 27.966]], "symbols": ["Mo", "Te", "Te", "Mo", "Te", "Te", "Mo", "Te", "Te", "Mo", "Te", "Te", "Mo", "Te", "Te", "Mo", "Te", "Te", "Mo", "Te", "Te", "Mo", "Te", "Te", "Mo", "Te", "Te", "Mo", "Te", "Te", "Mo", "Te", "Te", "Mo", "Te", "Te", "Mo", "Te", "Te", "Mo", "Te", "Te", "Mo", "Te", "Te", "Mo", "Te", "Te", "Mo", "Te", "Te", "Mo", "Te", "Te", "Mo", "Te", "Te", "W", "W", "W", "W", "W", "W", "W", "W", "W", "W", "W", "W", "W", "W", "W", "W", "W", "W", "W", "W", "W", "W", "W", "W", "W", "W", "W", "W", "W", "W", "W", "W", "W", "W", "W", "W", "W", "W", "W", "W", "W", "W", "W", "W", "W", "W", "W", "W", "W", "W", "W", "W", "W", "W", "W", "W", "W", "W", "W", "W", "W", "W", "W", "W", "W", "W", "W", "W", "W", "W", "W", "W", "W", "W", "W", "W", "W", "W", "W", "W", "W", "W", "W", "W", "W", "W", "W", "W", "W", "W", "W", "W", "W", "W", "W", "W", "W", "W", "W", "W", "W", "W", "W", "W", "W", "W", "W", "W", "W", "W", "W", "W", "W", "W", "W", "W", "W", "W", "W", "W"], "positions_A": [[5.038, -19.869, 18.749], [5.09, -17.883, 20.563], [5.017, -17.821, 16.806], [3.264, -16.969, 18.842], [3.266, -14.935, 20.75], [3.267, -14.751, 17.288], [1.421, -13.835, 19.063], [1.418, -11.807, 20.922], [1.581, -11.752, 17.393], [10.317, -23.044, 18.844], [10.207, -20.995, 20.639], [10.508, -20.984, 17.046], [8.515, -19.941, 18.742], [8.538, -17.941, 20.558], [8.624, -17.903, 16.799], [6.838, -16.908, 18.75], [6.9, -14.909, 20.645], [6.746, -14.662, 17.071], [5.057, -13.79, 19.054], [5.107, -11.786, 20.93], [4.983, -11.677, 17.394], [3.26, -10.732, 19.221], [3.244, -8.603, 20.928], [3.216, -8.768, 17.394], [1.491, -7.591, 19.065], [1.466, -5.498, 20.715], [1.468, -5.75, 17.047], [12.092, -19.956, 19.047], [11.998, -17.834, 20.747], [12.162, -17.92, 17.286], [10.24, -16.811, 18.839], [10.358, -14.814, 20.638], [10.34, -14.808, 16.855], [8.627, -13.789, 18.854], [8.687, -11.796, 20.718], [8.465, -11.67, 17.052], [6.859, -10.772, 19.069], [6.893, -8.619, 20.752], [6.732, -8.718, 17.294], [5.004, -7.64, 19.054], [5.053, -5.49, 20.649], [4.912, -5.755, 17.057], [3.226, -4.561, 18.851], [3.24, -2.545, 20.634], [3.25, -2.562, 16.86], [1.534, -1.516, 18.805], [1.391, 0.424, 20.713], [1.615, 0.549, 17.036], [12.096, -13.846, 18.808], [12.106, -11.753, 20.529], [12.106, -11.753, 16.915], [10.297, -10.701, 18.808], [10.334, -8.708, 20.635], [10.333, -8.696, 16.858], [8.658, -7.61, 18.842], [8.536, -5.567, 20.556], [8.512, -5.665, 16.808], [-0.037, -0.004, 14.834], [-0.892, -7.659, 14.861], [1.785, -4.052, 14.835], [0.847, -11.736, 14.798], [3.567, -8.145, 14.795], [6.272, -4.609, 14.949], [2.654, -15.841, 14.858], [5.316, -12.295, 14.793], [7.97, -8.68, 14.859], [7.028, -16.404, 14.951], [9.752, -12.801, 14.834], [8.819, -20.358, 14.954], [8.55, -22.952, 14.084], [9.409, -15.342, 14.083], [-0.295, -2.554, 14.09], [-1.19, -10.206, 14.064], [1.463, -6.639, 14.102], [4.158, -3.08, 14.084], [0.594, -14.311, 14.102], [3.243, -10.726, 14.061], [5.912, -7.148, 14.064], [5.01, -14.826, 14.063], [7.674, -11.228, 14.101], [6.783, -18.898, 14.056], [8.257, -6.129, 13.248], [7.372, -13.791, 13.248], [10.027, -10.216, 13.248], [9.142, -17.877, 13.248], [-0.59, -5.108, 13.248], [2.064, -1.532, 13.248], [-1.474, -12.77, 13.248], [1.18, -9.194, 13.248], [3.834, -5.619, 13.248], [2.949, -13.28, 13.248], [5.603, -9.705, 13.248], [4.718, -17.366, 13.248], [6.193, -4.597, 12.264], [5.308, -12.259, 12.264], [7.962, -8.683, 12.264], [7.078, -16.345, 12.264], [9.732, -12.77, 12.264], [0.0, 0.0, 12.264], [8.847, -20.431, 12.264], [-0.885, -7.662, 12.264], [1.769, -4.086, 12.264], [0.885, -11.748, 12.264], [3.539, -8.172, 12.264], [2.654, -15.834, 12.264], [2.359, -18.388, 11.38], [3.244, -10.726, 11.38], [5.898, -7.151, 11.38], [5.013, -14.813, 11.38], [7.667, -11.237, 11.38], [10.322, -7.662, 11.38], [6.783, -18.899, 11.38], [9.437, -15.323, 11.38], [-0.295, -2.554, 11.38], [-1.18, -10.216, 11.38], [1.474, -6.64, 11.38], [0.59, -14.302, 11.38], [2.064, -1.532, 10.412], [1.18, -9.194, 10.412], [3.834, -5.619, 10.412], [2.949, -13.28, 10.412], [5.603, -9.705, 10.412], [8.257, -6.129, 10.412], [4.718, -17.366, 10.412], [7.372, -13.791, 10.412], [10.027, -10.216, 10.412], [9.142, -17.877, 10.412], [-0.59, -5.108, 10.412], [-1.474, -12.77, 10.412], [0.0, 0.0, 9.546], [-0.885, -7.662, 9.546], [1.769, -4.086, 9.546], [0.885, -11.748, 9.546], [3.539, -8.172, 9.546], [6.193, -4.597, 9.546], [2.654, -15.834, 9.546], [5.308, -12.259, 9.546], [7.962, -8.683, 9.546], [7.078, -16.345, 9.546], [9.732, -12.77, 9.546], [8.847, -20.431, 9.546], [8.552, -22.985, 8.47], [9.437, -15.323, 8.47], [12.091, -11.748, 8.47], [-1.18, -10.216, 8.47], [1.474, -6.64, 8.47], [2.359, -18.388, 8.47], [0.59, -14.302, 8.47], [3.244, -10.726, 8.47], [5.898, -7.151, 8.47], [5.013, -14.813, 8.47], [7.667, -11.237, 8.47], [6.783, -18.899, 8.47], [6.488, -21.453, 7.777], [7.372, -13.791, 7.777], [10.027, -10.216, 7.777], [9.142, -17.877, 7.777], [-0.59, -5.108, 7.777], [2.064, -1.532, 7.777], [-1.474, -12.77, 7.777], [1.18, -9.194, 7.777], [3.834, -5.619, 7.777], [2.949, -13.28, 7.777], [5.603, -9.705, 7.777], [4.718, -17.366, 7.777], [4.424, -19.92, 7.05], [5.308, -12.259, 7.05], [7.962, -8.683, 7.05], [7.078, -16.345, 7.05], [9.732, -12.77, 7.05], [10.616, -24.517, 7.05], [8.847, -20.431, 7.05], [11.501, -16.856, 7.05], [1.769, -4.086, 7.05], [0.885, -11.748, 7.05], [3.539, -8.172, 7.05], [2.654, -15.834, 7.05]]}}], "notes_on_the_results": {"notes": ["in the first cell, the atoms of the sheet's lowest plane lie from 1.81 to 2.52 Å over the contact's top plane, and the barriers are means over places that differ by up to 0.08 eV", "in the second cell, the atoms of the sheet's lowest plane lie from 1.94 to 2.53 Å over the contact's top plane, and the barriers are means over places that differ by up to 0.07 eV", "the sheet is chemically bound, by over 1 J/m², so mixed states may lie in its gap, and the barriers only say where the free sheet's edges would lie"]}, "run_times": ["starting structure from the learned potential PET-MAD, 2 runs (165 to 177 atoms): 122 to 141 s each on 16 vCPUs (AMD EPYC).", "r²SCAN+rVV10 relaxation in our DFT code, 2 runs (165 to 177 atoms): 3,675 to 4,723 s each on 60 vCPUs (AMD EPYC).", "r²SCAN+rVV10 single point in our DFT code, 2 runs (165 to 177 atoms): 269 to 468 s each on 60 vCPUs (AMD EPYC).", "r²SCAN+rVV10 single points on the whole and its two parts in our DFT code, 2 runs (165 to 177 atoms): 664 to 846 s each on 60 vCPUs (AMD EPYC, Intel Xeon)."]}